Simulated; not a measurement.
{"title": "On fluorinated monoclinic HfO₂(-111), with 18.3 F per nm², one Hf atom takes 4 acac in exchange for the surface's halide", "sort": "ligand exchange", "process": "A model of a step in thermal atomic layer etching. Materials and reagents are varied systematically, so this pair needn't be a known or workable etch.", "surface": "fluorinated monoclinic HfO₂(-111), with 18.3 F per nm². The reacting atom is one of the top Hf atoms, chosen for its bonds to F. As prepared it has 5 F and 3 O as neighbours, of which 1 F is terminal. But the starting surface here is a rebuilt form that a search found, 1.19 eV below the prepared one in r²SCAN+rVV10, in which the Hf atom has already come out onto the surface, 6.3 Å from its site, and has 6 F as neighbours. An O and an F have also traded sites 8 Å from that atom, which gives 0.2 eV of that gain.", "notation": "Each energy is that of its equation's right side less the left, so it's negative where energy is released. What isn't in square brackets is a gas. acac is acetylacetonate.", "series": [{"series": "On fluorides and fluorinated surfaces, a metal atom takes 4 acac in exchange for the surface's halide", "what_changes": "the surface", "here": "fluorinated monoclinic HfO₂(-111), with 18.3 F per nm²"}, {"series": "On surfaces of HfO₂ that end in a halide, a metal atom takes 4 acac in exchange for the surface's halide", "what_changes": "the face or the site", "here": "fluorinated monoclinic HfO₂(-111), with 18.3 F per nm²"}, {"series": "On fluorinated monoclinic HfO₂(-111), with 18.3 F per nm², one Hf atom takes 4 of an anionic ligand in exchange for the surface's halide", "what_changes": "the ligand", "here": "acac"}, {"series": "On fluorinated monoclinic HfO₂(-111), with 18.3 F per nm², one Hf atom takes one acac after another", "what_changes": "their number", "here": 4}, {"series": "On fluorides and fluorinated surfaces, a metal atom takes as many acac as its valence", "what_changes": "the surface", "here": "fluorinated monoclinic HfO₂(-111), with 18.3 F per nm²"}], "method": {"slab": "The slab was cut from the bulk crystal, with 3 trilayers, of which the lowest is held. Some of the top layer's O were each exchanged for two F, at places that were sought with the learned potential PET-MAD and ranked in r²SCAN+rVV10. That layer is an oxyfluoride, with about a quarter of the F below the surface. Its back has the same ending, which is held too. For this record DFT relaxed all but the 48 held atoms of the slab's 132 (Hf₃₆O₄₈F₄₈), in a periodic cell of 11.87 by 12.09 Å at 114° (1.31 nm²) that is 30 Å high.", "dft": "Plane-wave PAW DFT in our DFT code, with a cutoff of 570 eV (around which the plane waves fade out), the Γ point alone, Gaussian smearing of 0.02 eV and a dipole correction. Each gas is one molecule in a box, at the same cutoff. Structures were converged on r²SCAN+rVV10's own forces, to 0.03 eV/Å unless a doubt says otherwise, by our optimiser, in which a learned potential only chooses the next point. Each energy is then a single point with a search for lower electronic states, magnetic ones included. The values in HSE06-D3(BJ), rev-vdW-DF2, RPBE and ωB97M-V are such single points on r²SCAN+rVV10's structures, and not those methods' own minima or saddles. RPBE has no dispersion term, so can put a state that dispersion binds, as it does a large adsorbed molecule, far too high.", "search": "Each changed surface was searched with the potential PET-MAD-S 1.6, learned from r²SCAN without spin, with D3(BJ) added, in 480 to 816 relaxations from random starts, short hot dynamics, ligands placed anew and hops of anions. Only forms in which every ligand is whole and bonded to the reacting atom, and no other metal atom has moved by over 1.6 Å, were counted. Those counts include a deeper search, from new starts and with more moves of anions, for the starting surface, the surface with 3 acac on its Hf atom and 3 F fewer, the surface with 4 acac on its Hf atom and 4 F fewer and the surface without its Hf atom and 4 F. The prepared surface stays the start unless DFT puts another form over 0.1 eV lower. A further search began from a form of the state before that DFT had relaxed. More starts were then made from these states' forms and their relatives' (with other ligands, or more or fewer, on this slab or a like one), and most were first relaxed and ranked with a second learned potential. Such a start led DFT to the given form of [the starting surface] and [the surface without its Hf atom and 4 F]. This record's counts and times leave out that ranking, and the starts that weren't kept. Molecules' shapes and spins were searched with the learned potential OrbMol-v2. DFT relaxed the lowest one or few of each, and its own lowest is given. A lower form may exist."}, "known_errors": ["This sort missed our check against the temperatures at which chlorosilanes and TiCl₄ begin to etch fluoride powders, which tests only an order. Over 17 cases, the energy of an atom's whole removal from one flat face in r²SCAN+rVV10 put 28 of 38 like pairs (74%) in the measured order, where the mark was 75% and chance gives 50%. Those cases rest on seven slabs, and no other ligand or sort of surface was tested.", "A search with twice the effort and another seed led DFT to a form of one of the changed surfaces over 0.1 eV lower in 11 of 46 repeated cases (by up to 1.33 eV). Those repeats were made without any deeper search. On halides, slabs with 1.5 to 2.1 times the atoms changed 12 cases' energies by 0.076 eV on average (2.1% of their mean size), and by at most 0.22. VASP, on the same structures and where it found the same total moments, changed 26 cases' energies by 0.035 eV on average (1.3% of their mean size), and by at most 0.18. A finer k-mesh changed 24 cases' energies by 0.007 eV on average (0.2% of their mean size), and by at most 0.08.", "With two or more ligands on the atom, one search alone can miss a far lower form. ", "Molecules and crystals passed our check of the changes between like cases, against measured or tabulated enthalpies, which include the vibrations that these energies lack. r²SCAN+rVV10's mean errors, with their shares of the enthalpies' mean size, were 0.17 eV (5%) for 19 sublimations of halides, 0.10 eV (9%) for 13 gaseous dimers and adducts, 0.31 eV (33%) for 9 gas reactions that each exchange two to four F for Cl (half of it from InF₃ alone) and 0.33 eV (35%) for 4 reactions that form gaseous acetylacetonates. In the first two groups its values mostly lie above the enthalpies. On r²SCAN+rVV10's structures the four shares were 4, 8, 50 and 52% in HSE06-D3(BJ); 11, 10, 39 and 46% in rev-vdW-DF2; 43, 42, 41 and 53% in RPBE; 4, 5, 35 and 24% in ωB97M-V.", "Energies are electronic ones, extrapolated to no smearing, with no zero-point, thermal or entropy terms and no spin–orbit coupling. They hold for this slab and coverage, and the slab's size wasn't varied for this case.", "These are differences between minima. No barrier was calculated, nor any decomposition of the ligands, and each gas is the one written molecule, though some would condense or form larger ones."], "doubts": ["Some of these results are doubtful; see the notes after them."], "values": [{"quantity": "energy to take up the last ligand from its acid", "definition": "[the surface with 3 acac on its Hf atom and 3 F fewer] + Hacac → [the surface with 4 acac on its Hf atom and 4 F fewer] + HF", "eV": {"r²SCAN+rVV10": 0.69, "HSE06-D3(BJ)": 0.71, "rev-vdW-DF2": 0.79, "RPBE": 2.21, "ωB97M-V": 0.48}, "agreement": "The 4 methods with dispersion agree on the sign, and span 0.31 eV, or 45% of r²SCAN+rVV10's value. RPBE, without dispersion, has the same sign as r²SCAN+rVV10."}, {"quantity": "energy for the atom to leave with its ligands", "definition": "[the surface with 4 acac on its Hf atom and 4 F fewer] → [the surface without its Hf atom and 4 F] + Hf(acac)₄", "eV": {"r²SCAN+rVV10": 3.72, "HSE06-D3(BJ)": 3.78, "rev-vdW-DF2": 2.81, "RPBE": -1.39, "ωB97M-V": 3.95}, "agreement": "The 4 methods with dispersion agree on the sign, and span 1.14 eV, or 31% of r²SCAN+rVV10's value. RPBE, without dispersion, has the opposite sign to r²SCAN+rVV10."}, {"quantity": "energy for the atom to leave as its plain halide", "definition": "[the starting surface] → [the surface without its Hf atom and 4 F] + HfF₄", "eV": {"r²SCAN+rVV10": 2.78, "HSE06-D3(BJ)": 2.59, "rev-vdW-DF2": 2.19, "RPBE": 1.03, "ωB97M-V": 2.87}, "agreement": "The 4 methods with dispersion agree on the sign, and span 0.68 eV, or 24% of r²SCAN+rVV10's value. RPBE, without dispersion, has the same sign as r²SCAN+rVV10."}, {"quantity": "energy of the whole removal from this site", "definition": "[the starting surface] + 4 Hacac → [the surface without its Hf atom and 4 F] + Hf(acac)₄ + 4 HF", "eV": {"r²SCAN+rVV10": 2.73, "HSE06-D3(BJ)": 2.65, "rev-vdW-DF2": 2.54, "RPBE": 2.91, "ωB97M-V": 2.42}, "agreement": "The 4 methods with dispersion agree on the sign, and span 0.31 eV, or 11% of r²SCAN+rVV10's value. RPBE, without dispersion, has the same sign as r²SCAN+rVV10."}, {"quantity": "energy to take up the last ligand from another reagent", "definition": "[the surface with 3 acac on its Hf atom and 3 F fewer] + Sn(acac)₂ → [the surface with 4 acac on its Hf atom and 4 F fewer] + SnF(acac)", "eV": {"r²SCAN+rVV10": 0.47, "HSE06-D3(BJ)": 0.48, "rev-vdW-DF2": 0.53, "RPBE": 1.65, "ωB97M-V": 0.33}, "agreement": "The 4 methods with dispersion agree on the sign, and span 0.20 eV, or 43% of r²SCAN+rVV10's value. RPBE, without dispersion, has the same sign as r²SCAN+rVV10."}, {"quantity": "energy of the whole removal from this site by that reagent", "definition": "[the starting surface] + 4 Sn(acac)₂ → [the surface without its Hf atom and 4 F] + Hf(acac)₄ + 4 SnF(acac)", "eV": {"r²SCAN+rVV10": 1.82, "HSE06-D3(BJ)": 1.73, "rev-vdW-DF2": 1.49, "RPBE": 0.65, "ωB97M-V": 1.83}, "agreement": "The 4 methods with dispersion agree on the sign, and span 0.34 eV, or 19% of r²SCAN+rVV10's value. RPBE, without dispersion, has the same sign as r²SCAN+rVV10."}], "notes": ["With 3 acac, 1 of the surface's own O has changed site. That state's energy includes this, on which the methods can differ much.", "With 3 acac, the Hf atom has moved 6.4 Å from its place in the rebuilt surface.", "In the search for the surface with 4 acac on its Hf atom and 4 F fewer, the learned potential met a form 0.37 eV below its own lowest, in which a ligand was no longer bonded to the reacting atom, and which DFT didn't calculate. That form was passed over, so the state may be metastable.", "With 4 acac, 1 of the surface's own O has changed site. That state's energy includes this, on which the methods can differ much.", "With 4 acac, the Hf atom has moved 6.4 Å from its place in the rebuilt surface."], "states": {"about": "All of these are r²SCAN+rVV10's, unless a key names another method. An atom's number is its place in the cell, and a bonded neighbour is any atom within about 1.3 times the sum of the covalent radii. A slab's gap and edges are those of the whole thin slab at its k-points, surface states and underside included, so they aren't the material's own. Where a molecule has no bound empty level, its LUMO is a state of its box. The dipole is the whole cell's, and is positive where its positive end is on top. Numbers differ from state to state. Positions are those of the reacting atom, its ligands and their bonded neighbours, or of the atoms around a vacancy, with the vacuum along +z.", "each": [{"state": "the starting surface", "formula": "Hf₃₆O₄₈F₄₈", "other_starts_relaxed_by_dft_lie_higher_by_eV": [0.22, 0.35, 0.62, 0.67, 0.68, 0.76, 0.77, 0.9, 1.19], "bonded_neighbours_Å": {"Hf112": "F127 1.88, F131 1.89, F95 1.89, F125 2.19, F130 2.20, F128 2.22"}, "bonds_that_tie_it_to_the_surface_Å": {"Hf112": [2.19, 2.2, 2.22]}, "bader_charges_e": {"Hf112": 2.85}, "gap_eV": {"r²SCAN+rVV10": 5.09, "HSE06-D3(BJ)": 6.27}, "band_edges_from_the_vacuum_eV": {"r²SCAN+rVV10": {"highest_filled": -9.91, "lowest_empty": -4.83}, "HSE06-D3(BJ)": {"highest_filled": -10.78, "lowest_empty": -4.51}}, "dipole_e_Å": -0.24, "positions_Å": "F95 0.26 -3.77 18.75; Hf112 -0.50 -2.18 18.07; F125 -1.22 -0.74 16.59; F127 -1.98 -1.86 19.19; F128 0.85 -2.43 16.33; F130 -1.84 -3.41 16.84; F131 0.70 -0.86 18.68"}, {"state": "the surface with 3 acac on its Hf atom and 3 F fewer", "formula": "Hf₃₆C₁₅H₂₁O₅₄F₄₅", "other_starts_relaxed_by_dft_lie_higher_by_eV": [0.1, 0.26, 2.07, 2.07, 2.2, 2.26], "bonded_neighbours_Å": {"Hf111": "O144 2.06, O136 2.08, O164 2.09, O150 2.11, O130 2.12, F116 2.10, F115 2.17"}, "bonds_that_tie_it_to_the_surface_Å": {"Hf111": [2.1, 2.17]}, "ligands'_bonds_to_metal_atoms_Å": ["acac: O130–Hf111 2.12, O136–Hf111 2.08", "acac: O144–Hf111 2.06, O150–Hf111 2.11", "acac: O158–Hf112 2.03, O164–Hf111 2.09"], "rise_from_its_starting_place_Å": -0.02, "bader_charges_e": {"Hf111": 2.83, "O130": -1.25, "O136": -1.23, "O144": -1.25, "O150": -1.25, "O158": -1.25, "O164": -1.25, "sum over the ligands": -1.81}, "gap_eV": {"r²SCAN+rVV10": 3.21, "HSE06-D3(BJ)": 4.02}, "dipole_e_Å": 1.84}, {"state": "the surface with 4 acac on its Hf atom and 4 F fewer", "formula": "Hf₃₆C₂₀H₂₈O₅₆F₄₄", "other_starts_relaxed_by_dft_lie_higher_by_eV": [0.17, 1.83, 1.87, 2.21, 2.21], "bonded_neighbours_Å": {"Hf111": "O129 2.08, O143 2.11, O149 2.15, O135 2.16, O163 2.19, O171 2.31, F115 2.14, F116 2.20"}, "bonds_that_tie_it_to_the_surface_Å": {"Hf111": [2.14, 2.2]}, "ligands'_bonds_to_metal_atoms_Å": ["acac: O129–Hf111 2.08, O135–Hf111 2.16", "acac: O143–Hf111 2.11, O149–Hf111 2.15", "acac: O157–Hf112 2.02, O163–Hf111 2.19", "acac: O171–Hf111 2.31, O177–Hf113 2.03"], "rise_from_its_starting_place_Å": 0.04, "bader_charges_e": {"Hf111": 2.85, "O129": -1.25, "O135": -1.2, "O143": -1.25, "O149": -1.24, "O157": -1.25, "O163": -1.23, "O171": -1.22, "O177": -1.25, "sum over the ligands": -2.53}, "gap_eV": {"r²SCAN+rVV10": 3.22, "HSE06-D3(BJ)": 4.04}, "band_edges_from_the_vacuum_eV": {"r²SCAN+rVV10": {"highest_filled": -5.18, "lowest_empty": -1.96}, "HSE06-D3(BJ)": {"highest_filled": -5.61, "lowest_empty": -1.57}}, "dipole_e_Å": 1.95, "positions_Å": "Hf111 0.64 6.16 18.11; Hf112 4.87 7.08 15.04; Hf113 -0.69 10.68 15.10; F115 -0.16 6.92 16.27; F116 1.46 5.09 16.36; O129 0.74 6.41 20.17; C130 1.22 7.35 20.93; C131 0.99 7.12 22.39; C132 1.88 8.48 20.48; C133 2.15 8.75 19.12; C134 2.84 10.01 18.71; O135 1.82 7.97 18.19; H136 -0.08 7.07 22.59; H137 1.44 7.90 23.00; H138 1.41 6.15 22.67; H139 2.22 9.19 21.22; H140 3.64 9.79 18.00; H141 3.23 10.57 19.56; H142 2.11 10.63 18.17; O143 -1.41 5.65 18.16; C144 -2.14 4.60 18.21; C145 -3.62 4.81 18.19; C146 -1.60 3.32 18.35; C147 -0.24 3.14 18.62; C148 0.25 1.76 18.91; O149 0.61 4.08 18.66; H150 -3.86 5.73 17.66; H151 -3.97 4.91 19.23; H152 -4.14 3.96 17.75; H153 -2.26 2.47 18.33; H154 0.92 1.78 19.78; H155 0.82 1.40 18.06; H156 -0.57 1.06 19.09; O157 4.78 7.35 17.04; C158 5.26 7.30 18.24; C159 6.35 8.26 18.56; C160 4.82 6.43 19.22; C161 3.64 5.64 19.24; C162 3.44 4.74 20.43; O163 2.77 5.68 18.35; H164 6.57 8.29 19.62; H165 6.08 9.25 18.20; H166 7.26 8.00 18.00; H167 5.40 6.43 20.13; H168 2.42 4.35 20.44; H169 3.66 5.26 21.37; H170 4.14 3.90 20.35; O171 -0.60 8.09 18.37; C172 -1.39 8.67 19.15; C173 -2.14 7.86 20.18; C174 -1.60 10.08 19.14; C175 -1.14 11.03 18.26; C176 -1.27 12.48 18.61; O177 -0.56 10.78 17.13; H178 -2.54 8.48 20.98; H179 -1.51 7.07 20.59; H180 -2.97 7.37 19.67; H181 -2.15 10.47 19.99; H182 -1.68 12.61 19.61; H183 -1.89 13.00 17.88; H184 -0.28 12.94 18.54"}, {"state": "Hacac", "formula": "C₅H₈O₂", "bonded_neighbours_Å": {"H1": "O8 1.03"}, "bader_charges_e": {"H1": 0.65, "O8": -1.2}}, {"state": "HF", "formula": "HF", "bonded_neighbours_Å": {"H1": "F2 0.92"}, "bader_charges_e": {"H1": 0.72, "F2": -0.72}}, {"state": "the surface without its Hf atom and 4 F", "formula": "Hf₃₅O₄₈F₄₄", "other_starts_relaxed_by_dft_lie_higher_by_eV": [0.29, 0.32, 0.35, 0.35, 0.69, 0.93, 1.0, 1.0, 1.02, 1.18], "bonded_neighbours_Å": {"F124": "Hf105 1.89", "F126": "Hf111 1.89", "F121": "Hf103 1.89", "Hf105": "F124 1.89, F100 2.22, O93 2.11, O110 2.14, O88 2.18, O86 2.21, O80 2.23", "F123": "Hf106 1.90", "Hf112": "F127 1.87, F116 2.10, F99 2.22, F113 2.43, O85 2.05, O110 2.12, O88 2.14", "Hf106": "F123 1.90, F119 2.18, O89 2.10, O108 2.12, O85 2.14, O91 2.23, O79 2.27"}, "gap_eV": {"r²SCAN+rVV10": 5.04, "HSE06-D3(BJ)": 6.23}, "dipole_e_Å": -0.01, "positions_Å": "Hf105 -3.50 9.35 14.50; Hf106 2.61 13.06 14.53; Hf112 -0.61 10.79 15.18; F121 -6.46 10.78 16.63; F123 2.82 12.85 16.41; F124 -3.72 9.42 16.38; F126 -7.11 7.24 16.94"}, {"state": "Hf(acac)₄", "formula": "HfC₂₀H₂₈O₈", "other_starts_relaxed_by_dft_lie_higher_by_eV": [0.0], "bonded_neighbours_Å": {"Hf1": "8 O at 2.15 to 2.19"}, "bader_charges_e": {"Hf1": 2.81, "O2": -1.24, "O8": -1.24, "O16": -1.24, "O22": -1.24, "O30": -1.24, "O36": -1.24, "O44": -1.24, "O50": -1.24}, "homo_lumo_gap_eV": {"r²SCAN+rVV10": 3.56, "HSE06-D3(BJ)": 4.37}, "positions_Å": "Hf1 10.89 11.56 10.70; O2 10.85 9.41 10.53; C3 11.74 8.51 10.58; C4 11.23 7.12 10.84; C5 13.10 8.73 10.40; C6 13.60 9.99 10.04; C7 15.05 10.17 9.71; O8 12.89 11.04 9.97; H9 10.46 6.87 10.10; H10 10.74 7.10 11.82; H11 12.02 6.37 10.81; H12 13.78 7.89 10.43; H13 15.14 10.59 8.70; H14 15.61 9.23 9.76; H15 15.49 10.90 10.40; O16 9.60 13.33 10.81; C17 8.40 13.51 11.17; C18 7.79 14.83 10.76; C19 7.65 12.59 11.91; C20 8.23 11.42 12.42; C21 7.43 10.52 13.31; O22 9.42 11.06 12.20; H23 8.41 15.64 11.14; H24 6.77 14.94 11.11; H25 7.81 14.89 9.67; H26 6.64 12.84 12.17; H27 7.35 9.54 12.83; H28 6.43 10.90 13.51; H29 7.96 10.38 14.25; O30 11.94 10.87 12.50; C31 13.03 11.21 13.06; C32 13.56 10.25 14.09; C33 13.72 12.39 12.77; C34 13.19 13.36 11.93; C35 13.90 14.67 11.74; O36 12.10 13.24 11.29; H37 12.80 10.09 14.85; H38 14.48 10.60 14.55; H39 13.73 9.28 13.61; H40 14.64 12.60 13.30; H41 13.21 15.49 11.98; H42 14.17 14.78 10.69; H43 14.79 14.75 12.35; O44 11.18 12.52 8.80; C45 10.40 12.93 7.89; C46 11.00 13.92 6.93; C47 9.08 12.51 7.74; C48 8.53 11.51 8.55; C49 7.15 10.99 8.26; O50 9.13 10.99 9.53; H51 11.30 14.81 7.49; H52 10.31 14.20 6.14; H53 11.91 13.50 6.50; H54 8.50 12.90 6.91; H55 6.69 11.46 7.39; H56 6.52 11.15 9.14; H57 7.21 9.91 8.11"}, {"state": "HfF₄", "formula": "HfF₄", "bonded_neighbours_Å": {"Hf1": "F5 1.89, F2 1.89, F4 1.89, F3 1.89"}, "bader_charges_e": {"Hf1": 2.78, "F5": -0.69}}, {"state": "Sn(acac)₂", "formula": "SnC₁₀H₁₄O₄", "bonded_neighbours_Å": {"Sn1": "O8 2.15, O22 2.15, O2 2.26, O16 2.26"}, "bader_charges_e": {"Sn1": 1.45, "O22": -1.25}}, {"state": "SnF(acac)", "formula": "SnC₅H₇O₂F", "bonded_neighbours_Å": {"Sn1": "F2 1.96, O9 2.13, O3 2.13"}, "bader_charges_e": {"Sn1": 1.44, "F2": -0.76, "O9": -1.25}}]}, "notes_on_the_results": {"doubts": ["In the surface with 3 acac on its Hf atom and 3 F fewer the ligands come within 2.7 Å of their periodic images, so its energy is that of a crowded layer.", "In the surface with 3 acac on its Hf atom and 3 F fewer, 4 atoms that lay over 6 Å from the site have moved by over 0.9 Å, so its energy includes a wider rearrangement, and may depend on the cell.", "In the surface with 4 acac on its Hf atom and 4 F fewer the ligands come within 2.3 Å of their periodic images, so its energy is that of a crowded layer.", "In the surface with 4 acac on its Hf atom and 4 F fewer, 4 atoms that lay over 6 Å from the site have moved by over 0.9 Å, so its energy includes a wider rearrangement, and may depend on the cell."]}, "run_times": ["r²SCAN+rVV10 relaxation in our DFT code, with the learned potential PET-MAD choosing the steps, 61 runs (127 to 184 atoms): 49 to 433 s each on 16 vCPUs (AMD EPYC, AMD EPYC 9755, Intel Xeon).", "r²SCAN+rVV10 single point in our DFT code, with a search for lower electronic states, 61 runs (127 to 184 atoms): 107 to 716 s each on 16 vCPUs (AMD EPYC, AMD EPYC 9755, Intel Xeon).", "search for low forms with the learned potential PET-MAD and D3(BJ), 18 runs (127 to 184 atoms): 1,210 to 7,821 s each on 16 vCPUs (AMD EPYC, Intel Xeon).", "search for low forms with the learned potential PET-MAD and D3(BJ), 2 runs (132 atoms): 2,645 to 3,143 s each on 32 vCPUs (AMD EPYC).", "rev-vdW-DF2 single point in our DFT code, with a search for lower electronic states, 5 runs (127 to 184 atoms): 71 to 164 s each on 16 vCPUs (AMD EPYC, AMD EPYC 9755).", "RPBE single point in our DFT code, with a search for lower electronic states, 5 runs (127 to 184 atoms): 51 to 163 s each on 16 vCPUs (AMD EPYC, AMD EPYC 9755, Intel Xeon).", "HSE06-D3(BJ) single point in our DFT code, with a search for lower electronic states, 3 runs (127 to 132 atoms): 23 to 25 s each on one H100.", "ωB97M-V single point in our DFT code, with a search for lower electronic states, 3 runs (127 to 132 atoms): 56 to 64 s each on one H100.", "HSE06-D3(BJ) single point in our DFT code, with a search for lower electronic states, 2 runs (171 to 184 atoms): 1,277 to 2,349 s each on 16 vCPUs (Intel Xeon).", "ωB97M-V single point in our DFT code, with a search for lower electronic states, 2 runs (171 to 184 atoms): 4,075 to 4,146 s each on 16 vCPUs (Intel Xeon).", "search for a molecule's low forms with the learned potential OrbMol-v2, 6 runs (2 to 57 atoms): 16 to 932 s each on 8 vCPUs (AMD EPYC, Intel Xeon).", "r²SCAN+rVV10 relaxation of a molecule in our DFT code, with the learned potential OrbMol-v2 choosing the steps, 7 runs (2 to 57 atoms): 12 to 823 s each on 16 vCPUs (AMD EPYC).", "r²SCAN+rVV10 single point of a molecule in our DFT code, with a search for lower electronic states, 4 runs (2 to 16 atoms): 32 to 57 s each on 8 vCPUs (AMD EPYC).", "rev-vdW-DF2 single point of a molecule in our DFT code, with a search for lower electronic states, 4 runs (2 to 16 atoms): 18 to 34 s each on 8 vCPUs (AMD EPYC).", "RPBE single point of a molecule in our DFT code, with a search for lower electronic states, 4 runs (2 to 16 atoms): 9 to 20 s each on 8 vCPUs (AMD EPYC).", "HSE06-D3(BJ) single point of a molecule in our DFT code, with a search for lower electronic states, 5 runs (5 to 57 atoms): 11 to 19 s each on one H200.", "ωB97M-V single point of a molecule in our DFT code, with a search for lower electronic states, 4 runs (15 to 57 atoms): 21 to 52 s each on one H200.", "HSE06-D3(BJ) single point of a molecule in our DFT code, with a search for lower electronic states (2 atoms): 19 s on 8 vCPUs (AMD EPYC).", "ωB97M-V single point of a molecule in our DFT code, with a search for lower electronic states (2 atoms): 66 s on 8 vCPUs (AMD EPYC).", "r²SCAN+rVV10 single point of a molecule in our DFT code, with a search for lower electronic states, 3 runs (29 to 57 atoms): 47 to 133 s each on 16 vCPUs (AMD EPYC).", "rev-vdW-DF2 single point of a molecule in our DFT code, with a search for lower electronic states, 2 runs (29 to 57 atoms): 32 to 49 s each on 16 vCPUs (AMD EPYC).", "RPBE single point of a molecule in our DFT code, with a search for lower electronic states, 2 runs (29 to 57 atoms): 17 to 44 s each on 16 vCPUs (AMD EPYC).", "ωB97M-V single point of a molecule in our DFT code, with a search for lower electronic states (5 atoms): 17 s on one H100."]}